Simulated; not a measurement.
{"formula": "LaZrAs2", "space_group": "R-3m", "property": "electric field gradients and quadrupole couplings", "method": {"name": "r²SCAN", "program": "dft", "known_error": "In our tests on 74 crystals, 83 quadrupole couplings of various elements lay typically 10% from the measured ones, and within 25% four times in five, though small ones can be far off."}, "notes": ["The gradients are for atoms at rest. Vzz is the tensor's principal value of largest size. A coupling is the size of eQVzz/h, for the isotope's tabulated quadrupole moment Q (Stone, IAEA, INDC(NDS)-0833, 2021)."], "caution": "Some of these results are doubtful; see the notes after them.", "structure": {"cell": {"a": 4.066, "c": 20.396}, "sites": [["La", "3a", 0, 0, 0], ["Zr", "3b", 0, 0, 0.5], ["As", "6c", 0, 0, 0.2401]], "relaxed_in": "r²SCAN", "starting_structure": "a calculated one from the Alexandria database"}, "values": {"sites": {"La": {"Vzz_1e21_V_per_m2": -0.29, "asymmetry": 0.0, "isotope": "139La", "quadrupole_coupling_size_MHz": 1.46, "highest_NQR_line_MHz": 0.313}, "Zr": {"Vzz_1e21_V_per_m2": -1.86, "asymmetry": 0.0, "isotope": "91Zr", "quadrupole_coupling_size_MHz": 7.92, "highest_NQR_line_MHz": 2.38}, "As": {"Vzz_1e21_V_per_m2": -0.71, "asymmetry": 0.0, "Vzz_axis": "along c", "isotope": "75As", "quadrupole_coupling_size_MHz": 5.34, "highest_NQR_line_MHz": 2.67}}}, "ground_state": {"method": "r²SCAN", "program": "dft", "energy_above_hull_meV_per_atom": 31, "magnetic_order": "none"}, "notes_on_the_results": {"notes": ["By Löwdin's projections, As's p orbital along the axis of Vzz holds 1.31 electrons, and the two across it 1.31 each on average. These counts move charge from anions to cations, so they compare only between sites with like neighbours, and to about 0.03 electron. In our tests an imbalance of under 0.2 electron followed the gradient poorly.", "At La and Zr, a coarser mesh of k-points may change the gradient by up to a quarter, or by 0.04 × 10²¹ V/m² where it is small."]}, "run_times": {"this_property": ["r²SCAN single point with electric field gradients (4 atoms, 10,976 k-points): 21 s on 16 vCPUs (AMD EPYC).", "r²SCAN single point with electric field gradients (4 atoms, 4,000 k-points): 18 s on 4 vCPUs (AMD EPYC).", "r²SCAN single point (4 atoms, 2,048 k-points): 21 s on 4 vCPUs (AMD EPYC).", "Together these used 8.2 vCPU-minutes."]}}